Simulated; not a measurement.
{"series": "Ions by the loss of X from OX2, in the gas", "what_changes": "the ligand X", "about": "These values are gathered from the members' own records, and the series may have further members that aren't given here. A pair of members is compared in the methods that have both. The methods disagree on it if two put it in opposite orders, each by more than any stated margin, and it's otherwise too close to tell if one is within that margin. Signs are counted likewise. A percentage is null where the mean size is within the margin. Agreement between methods doesn't show that they're right.", "quantities": [{"quantity": "the threshold at 0 K of dissociative attachment, with the electron on what is lost, in eV", "methods_and_checks": ["A threshold is the least energy that an electron has to bring for the parts at rest, with no barrier or resonance calculated, and a negative one means that the step gives out energy. Single points in PySCF, in a triple-zeta basis with diffuse functions (quadruple zeta for CCSD(T)), on ωB97X-D3(BJ) structures, with a shared spin–orbit shift and, unless the value is vertical, zero-point energy. A member may never have been made. Each ion has the lowest form that any start reached. Other isomers weren't searched for, and may lie lower. Thresholds of attachment aren't checked against measurements."], "members": [{"member": "e⁻ + H2O → OH + H⁻ (X = H)", "ωB97M-V": 4.23, "PBE0-D3(BJ)": 4.29, "r²SCAN-D4": 4.19, "B2GP-PLYP-D3(BJ)": 4.42, "CCSD(T)": 4.32}, {"member": "e⁻ + OF2 → OF + F⁻ (X = F)", "ωB97M-V": -1.69, "PBE0-D3(BJ)": -1.68, "r²SCAN-D4": -1.59, "B2GP-PLYP-D3(BJ)": -1.88, "CCSD(T)": -1.72}, {"member": "e⁻ + Cl2O → ClO + Cl⁻ (X = Cl)", "ωB97M-V": -2.13, "PBE0-D3(BJ)": -2.17, "r²SCAN-D4": -2.24, "B2GP-PLYP-D3(BJ)": -2.14, "CCSD(T)": -2.1}, {"member": "e⁻ + OBr2 → BrO + Br⁻ (X = Br)", "ωB97M-V": -2.0, "PBE0-D3(BJ)": -2.06, "r²SCAN-D4": -2.13, "B2GP-PLYP-D3(BJ)": -1.92, "CCSD(T)": -1.96}], "agreement": {"margin": 0.05, "all methods": {"on_each_member's_sign": {"agree": 4, "disagree": 0}, "on_each_pair's_order": {"agree": 5, "disagree": 0, "too_close_to_tell": 1}}, "PBE0-D3(BJ) against ωB97M-V": {"on_each_member's_sign": {"agree": 4, "disagree": 0}, "on_each_pair's_order": {"agree": 6, "disagree": 0}, "mean_difference": -0.0075, "mean_absolute_difference_as_percent_of_the_mean_size": 1.7, "mean_absolute_difference_in_changes_between_members_as_percent_of_their_mean_size": 2.1}, "r²SCAN-D4 against ωB97M-V": {"on_each_member's_sign": {"agree": 4, "disagree": 0}, "on_each_pair's_order": {"agree": 6, "disagree": 0}, "mean_difference": -0.045, "mean_absolute_difference_as_percent_of_the_mean_size": 3.8, "mean_absolute_difference_in_changes_between_members_as_percent_of_their_mean_size": 3.9}, "B2GP-PLYP-D3(BJ) against ωB97M-V": {"on_each_member's_sign": {"agree": 4, "disagree": 0}, "on_each_pair's_order": {"agree": 5, "disagree": 0, "too_close_to_tell": 1}, "mean_difference": 0.0175, "mean_absolute_difference_as_percent_of_the_mean_size": 4.7, "mean_absolute_difference_in_changes_between_members_as_percent_of_their_mean_size": 6.3}, "CCSD(T) against ωB97M-V": {"on_each_member's_sign": {"agree": 4, "disagree": 0}, "on_each_pair's_order": {"agree": 6, "disagree": 0}, "mean_difference": 0.0325, "mean_absolute_difference_as_percent_of_the_mean_size": 1.9, "mean_absolute_difference_in_changes_between_members_as_percent_of_their_mean_size": 1.9}}}, {"quantity": "the threshold at 0 K of dissociative ionisation, in eV", "methods_and_checks": ["A threshold is the least energy that an electron has to bring for the parts at rest, with no barrier or resonance calculated, and a negative one means that the step gives out energy. Single points in PySCF, in a triple-zeta basis with diffuse functions (quadruple zeta for CCSD(T)), on ωB97X-D3(BJ) structures, with a shared spin–orbit shift and, unless the value is vertical, zero-point energy. A member may never have been made. Each ion has the lowest form that any start reached. Other isomers weren't searched for, and may lie lower. The check that follows covers only the members that are marked as within it. On 16 measured thresholds of dissociative ionisation (of halomethanes, three hydrides and three carbonyls), ωB97M-V is off by a mean of 0.25 eV (2.1%), which passes the limit of 3% that was set beforehand, as do its trends."], "members": [{"member": "e⁻ + H2O → OH⁺ + H + 2 e⁻ (X = H)", "ωB97M-V": 17.97, "PBE0-D3(BJ)": 17.83, "r²SCAN-D4": 17.86, "B2GP-PLYP-D3(BJ)": 17.85, "CCSD(T)": 17.96}, {"member": "e⁻ + OF2 → OF⁺ + F + 2 e⁻ (X = F)", "ωB97M-V": 14.33, "PBE0-D3(BJ)": 14.16, "r²SCAN-D4": 14.21, "B2GP-PLYP-D3(BJ)": 14.16, "CCSD(T)": 14.31}, {"member": "e⁻ + Cl2O → ClO⁺ + Cl + 2 e⁻ (X = Cl)", "ωB97M-V": 12.27, "PBE0-D3(BJ)": 12.13, "r²SCAN-D4": 12.0, "B2GP-PLYP-D3(BJ)": 12.09, "CCSD(T)": 12.23}], "agreement": {"margin": 0.05, "all methods": {"on_each_member's_sign": {"agree": 3, "disagree": 0}, "on_each_pair's_order": {"agree": 3, "disagree": 0}}, "PBE0-D3(BJ) against ωB97M-V": {"on_each_member's_sign": {"agree": 3, "disagree": 0}, "on_each_pair's_order": {"agree": 3, "disagree": 0}, "mean_difference": -0.15, "mean_absolute_difference_as_percent_of_the_mean_size": 1.0, "mean_absolute_difference_in_changes_between_members_as_percent_of_their_mean_size": 0.5}, "r²SCAN-D4 against ωB97M-V": {"on_each_member's_sign": {"agree": 3, "disagree": 0}, "on_each_pair's_order": {"agree": 3, "disagree": 0}, "mean_difference": -0.167, "mean_absolute_difference_as_percent_of_the_mean_size": 1.1, "mean_absolute_difference_in_changes_between_members_as_percent_of_their_mean_size": 2.8}, "B2GP-PLYP-D3(BJ) against ωB97M-V": {"on_each_member's_sign": {"agree": 3, "disagree": 0}, "on_each_pair's_order": {"agree": 3, "disagree": 0}, "mean_difference": -0.157, "mean_absolute_difference_as_percent_of_the_mean_size": 1.1, "mean_absolute_difference_in_changes_between_members_as_percent_of_their_mean_size": 1.1}, "CCSD(T) against ωB97M-V": {"on_each_member's_sign": {"agree": 3, "disagree": 0}, "on_each_pair's_order": {"agree": 3, "disagree": 0}, "mean_difference": -0.0233, "mean_absolute_difference_as_percent_of_the_mean_size": 0.2, "mean_absolute_difference_in_changes_between_members_as_percent_of_their_mean_size": 0.5}}}, {"quantity": "the threshold at 0 K of dissociative attachment, with the electron on what remains, in eV", "methods_and_checks": ["A threshold is the least energy that an electron has to bring for the parts at rest, with no barrier or resonance calculated, and a negative one means that the step gives out energy. Single points in PySCF, in a triple-zeta basis with diffuse functions (quadruple zeta for CCSD(T)), on ωB97X-D3(BJ) structures, with a shared spin–orbit shift and, unless the value is vertical, zero-point energy. A member may never have been made. Each ion has the lowest form that any start reached. Other isomers weren't searched for, and may lie lower. Thresholds of attachment aren't checked against measurements."], "members": [{"member": "e⁻ + H2O → OH⁻ + H (X = H)", "ωB97M-V": 3.29, "PBE0-D3(BJ)": 3.29, "r²SCAN-D4": 3.25, "B2GP-PLYP-D3(BJ)": 3.19, "CCSD(T)": 3.26}, {"member": "e⁻ + OF2 → OF⁻ + F (X = F)", "ωB97M-V": -0.54, "PBE0-D3(BJ)": -0.45, "r²SCAN-D4": -0.32, "B2GP-PLYP-D3(BJ)": -0.73, "CCSD(T)": -0.62}, {"member": "e⁻ + Cl2O → ClO⁻ + Cl (X = Cl)", "ωB97M-V": -0.74, "PBE0-D3(BJ)": -0.72, "r²SCAN-D4": -0.73, "B2GP-PLYP-D3(BJ)": -0.88, "CCSD(T)": -0.83}], "agreement": {"margin": 0.05, "all methods": {"on_each_member's_sign": {"agree": 3, "disagree": 0}, "on_each_pair's_order": {"agree": 3, "disagree": 0}}, "PBE0-D3(BJ) against ωB97M-V": {"on_each_member's_sign": {"agree": 3, "disagree": 0}, "on_each_pair's_order": {"agree": 3, "disagree": 0}, "mean_difference": 0.0367, "mean_absolute_difference_as_percent_of_the_mean_size": 2.4, "mean_absolute_difference_in_changes_between_members_as_percent_of_their_mean_size": 2.2}, "r²SCAN-D4 against ωB97M-V": {"on_each_member's_sign": {"agree": 3, "disagree": 0}, "on_each_pair's_order": {"agree": 3, "disagree": 0}, "mean_difference": 0.0633, "mean_absolute_difference_as_percent_of_the_mean_size": 5.9, "mean_absolute_difference_in_changes_between_members_as_percent_of_their_mean_size": 6.5}, "B2GP-PLYP-D3(BJ) against ωB97M-V": {"on_each_member's_sign": {"agree": 3, "disagree": 0}, "on_each_pair's_order": {"agree": 3, "disagree": 0}, "mean_difference": -0.143, "mean_absolute_difference_as_percent_of_the_mean_size": 9.4, "mean_absolute_difference_in_changes_between_members_as_percent_of_their_mean_size": 2.2}, "CCSD(T) against ωB97M-V": {"on_each_member's_sign": {"agree": 3, "disagree": 0}, "on_each_pair's_order": {"agree": 3, "disagree": 0}, "mean_difference": -0.0667, "mean_absolute_difference_as_percent_of_the_mean_size": 4.4, "mean_absolute_difference_in_changes_between_members_as_percent_of_their_mean_size": 1.5}}}]}